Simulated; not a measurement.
{"material": "amorphous La₂Si₂O₇", "defect": "interstitial Ag", "method": "These results are calculated by density functional theory, in the hybrid HSE06 unless a key names another functional. The film is modelled by 6 periodic cells, with no surface, which were chosen from 8 for a low energy, a wide gap and few dangling bonds. First the learned potential PET-MAD-S 1.6 quenched them from the melt at about 70 K/ps, with springs to keep hot anions from pairing. r²SCAN then aged each by keeping whichever of over 100 local disturbances lowered it, and r²SCAN+rVV10 relaxed it to zero stress. Plain r²SCAN then relaxed its atoms once more. Each site is a random hollow of a cell. The film only relaxes about the defect, and isn't melted or annealed with it, so an impurity that was there during growth may be bonded otherwise. The search can move the defect by a bond or more, and to another place at each charge. Our plane-wave PAW DFT code relaxed each charge at fixed volume and spin, first in r²SCAN (500 eV) from distorted starts and from the neighbouring charges' structures, and then in HSE06 (450 eV) from the best of those, and at some sites also from the bond that two holes make in the cell with nothing added, at Γ. Spin–orbit coupling and zero-point motion are left out. Charged cells have Kumagai and Oba's correction, and vertical levels that of Gake et al., both in our own code, with the film's dielectric constants from perturbation theory in r²SCAN, at Γ in one to three of its cells. A carrier that is trapped away from the defect gets a point charge of its own, even in a neutral cell. Where such a neutral has one pair and no spin, the defect's point charge is shifted by the dipole of the ions' moves. With a distant carrier the correction is rough, and can be off by more than the error stated below.", "known_error": "In our tests, mostly on vacancies, H and main-group guests in oxides and nitrides, a site's thermodynamic level in HSE06 moved by 0.05 eV in VASP at the same structures (root mean square), by 0.2 in a cell four times as large, and by 0.2 with 60% more starts, which moved a mean of six sites by 0.1. Most hardly moved, and a few by 1 eV or more. Those starts moved HSE06's vertical levels by 0.4 eV, and formation energies in both HSE06 and r²SCAN by 0.2, apart from two sites in Si₃N₄. Where we compared them, HSE06's gaps of such cells lay from about 1.5 eV under measured ones (SiO₂ and AlN) to about 1 over (Nb₂O₅), so whether a level near an edge is in a real film's gap isn't settled.", "check_against_measurements": "In HSE06, eleven vertical levels in amorphous oxides were 0.9 eV from measured absorption, photoemission and detrapping energies (root mean square), which misses our bar of 0.6, though an absorption also has the attraction that these leave out. The error in a change was 1.2 eV, against 2.1 for predicting none. HSE06's thermodynamic levels in two silicate glasses failed against redox potentials in melts: under 80% of pairs were in order, and changes were worse than predicting none. A melt compensates each charge and these cells don't, and the errors follow the defect's charge, by about 1 eV for each unit.", "definitions": "A level is the Fermi level at which two relaxed charges are equal in energy, whatever barrier lies between them. A vertical level keeps the atoms of its first charge, and has no attraction between electron and hole. Each method's edges are its own highest filled and lowest empty levels of the same cell with nothing added. They can be tail states, and they and the film's own traps can lie on the miscoordinated atoms that a fast quench leaves. U is the level at which a charge gains an electron less that at which it loses one. It is given only at sites where every carrier is on or beside the defect, and the spin on the Ag changes in both steps with no bond between anions made or broken, so its mean needn't be the difference of the mean levels. A carrier counts as spread if under about half of it lies in a sphere of 15 atoms' volume. So small a cell can't hold a shallow, hydrogen-like state. A state with no unpaired electron is spin-restricted. Each method has its own state of each charge, which is the lowest that it found before any correction, except that one with a spread carrier has to be 0.7 eV lower to count, and one with a carrier trapped elsewhere 0.5 eV. Charges that weren't tried can be lower, as the film itself can trap further carriers. A bond is any contact within 0.45 Å of the covalent radii's sum that no third atom bridges at over 80°. But two cations, or two anions, that have two N or O neighbours in common count as bonded only if they share a filled orbital near the gap. Formation energies have the Fermi level at the method's own valence edge, and exchange atoms with fcc Ag. They leave out what the glass itself gained, where undoing the defect shows a gain. If the Ag held all the change, its formal valence would be the charge. An atom's spin or share is that in its Voronoi cell. Where a state lists contacts between the film's cations, two that have an N or O neighbour in common appear only if they share a filled orbital near the gap. A real bond can be missing from that list.", "charges_tried": ["+3", "+2", "+1", "0", "−1"], "site": "1 of 6", "place_angstrom": [0.34, 0.41, 4.14], "the_host_cells_atoms_by_number_of_bonds_in_r2scan": {"La": {"6": 1, "7": 9, "8": 8, "9": 2}, "O": {"2": 4, "3": 41, "4": 25}, "Si": {"4": 20}}, "structure_before_relaxing_made_from_the_r2scan_host": {"lattice_angstrom": [[11.653, -0.298, -0.091], [-0.302, 11.568, 0.179], [-0.093, 0.178, 11.72]], "positions_angstrom": {"La1": [3.05, 7.36, 1.51], "La2": [6.47, 0.7, 4.07], "La3": [3.47, 11.09, 6.94], "La4": [6.36, 5.7, 11.92], "La5": [8.95, 8.42, 9.09], "La6": [4.01, 3.7, 6.88], "La7": [3.03, 3.12, 10.58], "La8": [7.84, 4.84, 3.77], "La9": [9.63, 1.43, 6.59], "La10": [5.71, 7.01, 6.27], "La11": [9.17, 8.69, 0.76], "La12": [8.57, 8.97, 4.64], "La13": [1.83, 1.69, 4.44], "La14": [5.5, 8.92, 10.52], "La15": [0.8, 5.25, 5.15], "La16": [1.0, 9.19, 10.08], "La17": [8.25, 2.03, 0.75], "La18": [0.55, 9.43, 4.1], "La19": [9.4, 4.16, 9.6], "La20": [11.39, 0.55, 10.9], "O21": [3.84, 5.47, 2.42], "O22": [8.76, 4.33, 6.16], "O23": [4.44, 1.96, 8.68], "O24": [2.73, 4.1, 4.5], "O25": [10.22, 10.45, 3.8], "O26": [8.05, 2.73, 8.0], "O27": [0.82, 5.03, 11.79], "O28": [10.61, 6.12, 10.33], "O29": [3.31, 9.56, 11.32], "O30": [4.71, 10.83, 9.09], "O31": [1.0, 10.98, 5.93], "O32": [3.72, 4.87, 9.14], "O33": [5.69, 11.17, 6.44], "O34": [7.97, -0.02, 8.05], "O35": [0.23, 3.85, 2.39], "O36": [10.78, 2.97, 7.98], "O37": [6.52, 0.99, 10.16], "O38": [7.56, 9.22, 2.39], "O39": [1.23, 7.6, 6.42], "O40": [7.45, 6.61, 2.19], "O41": [8.63, 6.14, 8.18], "O42": [8.06, 11.12, 5.7], "O43": [10.46, 9.49, 10.63], "O44": [6.14, 7.95, 4.11], "O45": [10.28, 7.98, 2.83], "O46": [1.17, 2.32, 9.37], "O47": [5.41, 7.98, 1.34], "O48": [3.39, 6.13, 6.46], "O49": [8.51, 0.49, 2.81], "O50": [10.4, 10.99, 7.6], "O51": [1.55, 3.96, 7.16], "O52": [1.65, 11.4, 3.25], "O53": [1.45, 2.31, 0.5], "O54": [10.66, 6.03, 1.2], "O55": [1.34, 11.13, 11.65], "O56": [3.66, 11.09, 1.59], "O57": [4.09, 11.18, 4.22], "O58": [7.81, 4.11, 11.17], "O59": [0.66, 1.55, 6.87], "O60": [7.17, 2.53, 5.49], "O61": [6.12, 1.41, 1.72], "O62": [10.69, 6.03, 6.61], "O63": [3.95, 0.71, 10.83], "O64": [10.16, -0.5, 1.01], "O65": [0.85, 6.93, 3.27], "O66": [4.82, 3.41, 0.33], "O67": [7.3, 9.07, 7.2], "O68": [8.18, 6.73, 5.61], "O69": [11.04, 1.25, 2.76], "O70": [9.22, 3.16, 2.77], "O71": [10.53, 2.89, 11.73], "O72": [5.28, 4.91, 4.62], "O73": [1.35, 10.97, 8.48], "O74": [6.67, 3.88, 2.0], "O75": [4.08, 6.75, 11.0], "O76": [11.21, 8.07, 8.29], "O77": [10.62, 8.46, 5.73], "O78": [5.19, 7.18, 8.74], "O79": [3.65, 8.7, 6.68], "O80": [7.6, 7.63, 10.94], "O81": [2.58, 7.3, 8.74], "O82": [3.49, 1.66, 5.88], "O83": [9.09, 1.1, 10.24], "O84": [4.41, 2.93, 3.01], "O85": [7.55, 10.25, 10.46], "O86": [6.26, 4.59, 7.09], "O87": [11.2, 2.86, 4.73], "O88": [2.76, 9.1, 3.09], "O89": [10.27, 5.47, 3.82], "O90": [0.98, 7.61, 11.83], "Si91": [9.04, 5.86, 6.67], "Si92": [5.41, 2.85, 1.72], "Si93": [0.38, 3.47, 0.78], "Si94": [0.31, 11.45, 7.35], "Si95": [5.01, 0.74, 9.56], "Si96": [6.53, 7.95, 2.53], "Si97": [10.01, -0.03, 2.56], "Si98": [7.11, 10.66, 6.96], "Si99": [7.39, 3.51, 6.77], "Si100": [7.89, 0.19, 9.69], "Si101": [11.33, 7.54, 6.81], "Si102": [3.9, 6.44, 9.42], "Si103": [0.68, 2.85, 7.93], "Si104": [2.75, 7.46, 7.09], "Si105": [-0.1, 6.41, 11.7], "Si106": [10.93, 6.48, 2.76], "Si107": [3.11, 10.69, 3.06], "Si108": [4.08, 4.46, 3.64], "Si109": [2.93, 11.05, 11.85], "Si110": [10.71, 2.8, 3.18], "Ag111": [0.34, 0.41, 4.14]}}, "gap_in_hse06_ev": 6.17, "gap_in_r2scan_ev": 4.92, "levels": [{"charges": "+3/+2", "above_valence_edge_in_hse06_ev": 2.47, "below_conduction_edge_in_hse06_ev": 3.7, "above_valence_edge_in_r2scan_ev": 1.53, "notes_on_hse06": ["Here a carrier lies mainly on the film's atoms beyond the defect's first neighbours at charge +3, in a trap that the film has anyway or that the defect made."]}, {"charges": "+2/+1", "above_valence_edge_in_hse06_ev": 0.74, "below_conduction_edge_in_hse06_ev": 5.43, "above_valence_edge_in_r2scan_ev": 0.14}, {"charges": "+1/0", "above_valence_edge_in_hse06_ev": 4.61, "below_conduction_edge_in_hse06_ev": 1.55, "above_valence_edge_in_r2scan_ev": 3.76}, {"charges": "0/−1", "above_valence_edge_in_hse06_ev": 4.37, "below_conduction_edge_in_hse06_ev": 1.8, "above_valence_edge_in_r2scan_ev": 3.58}, {"charges": "+3/+1", "above_valence_edge_in_hse06_ev": 1.6, "below_conduction_edge_in_hse06_ev": 4.56, "above_valence_edge_in_r2scan_ev": 0.83, "notes_on_hse06": ["Here a carrier lies mainly on the film's atoms beyond the defect's first neighbours at charge +3, in a trap that the film has anyway or that the defect made."]}, {"charges": "+1/−1", "above_valence_edge_in_hse06_ev": 4.49, "below_conduction_edge_in_hse06_ev": 1.68, "above_valence_edge_in_r2scan_ev": 3.67}], "vertical_levels": [{"from_charge": "+2", "to_charge": "+1", "above_valence_edge_in_hse06_ev": 2.35, "below_conduction_edge_in_hse06_ev": 3.82}, {"from_charge": "+1", "to_charge": "+2", "above_valence_edge_in_hse06_ev": -0.49, "below_conduction_edge_in_hse06_ev": 6.66, "notes_on_hse06": ["Here it lies within the valence band."]}, {"from_charge": "+1", "to_charge": "0", "above_valence_edge_in_hse06_ev": 5.77, "below_conduction_edge_in_hse06_ev": 0.39}, {"from_charge": "0", "to_charge": "+1", "above_valence_edge_in_hse06_ev": 3.14, "below_conduction_edge_in_hse06_ev": 3.02}, {"from_charge": "0", "to_charge": "−1", "above_valence_edge_in_hse06_ev": 5.6, "below_conduction_edge_in_hse06_ev": 0.56}, {"from_charge": "−1", "to_charge": "0", "above_valence_edge_in_hse06_ev": 3.18, "below_conduction_edge_in_hse06_ev": 2.99}], "u_by_charge_in_hse06_ev": {"+1": 3.87, "0": -0.25}, "states_in_hse06": [{"charge": "+3", "unpaired_electrons": 0, "carriers": "some trapped elsewhere in the film", "lowest_of_the_charges_tried_at_fermi_levels": "below 1.60 eV", "formation_energy_in_r2scan_ev": -1.53, "correction_included_in_hse06_ev": 1.48, "bonds_of_the_added_Ag": "O at 2.37, O at 2.38, O at 2.39, O at 2.40, O at 2.41, La at 3.06 Å", "new_bonds_between_anions": ["O80–O85 at 1.47 Å"], "trapped_pairs": [{"what": "two holes, in a new bond", "mainly_on": [{"atom": "O80", "from_the_added_atom_angstrom": 8.1, "bonds": "O at 1.47, La at 2.53, La at 2.56, La at 2.82 Å"}, {"atom": "O85", "from_the_added_atom_angstrom": 7.6, "bonds": "O at 1.47, La at 2.36, La at 2.49, La at 2.51 Å"}]}], "other_minima": [{"uncorrected_energy_over_this_in_hse06_ev": 1.68, "unpaired_electrons": 2, "carriers": "on or beside the defect"}, {"uncorrected_energy_over_this_in_hse06_ev": 1.74, "unpaired_electrons": 0, "carriers": "on or beside the defect"}], "unpaired_electrons_tried_in_either_method": [0, 2], "starts": {"HSE06": 4, "r²SCAN": 23}, "largest_force_ev_per_angstrom": 0.022, "relaxed_positions_of_atoms_that_moved_over_0.15_angstrom": {"La1": [3.2, 7.42, 1.49], "La2": [6.65, 0.81, 3.99], "La3": [3.38, 11.22, 6.51], "La5": [9.01, 8.96, 8.87], "La6": [3.81, 3.65, 6.8], "La11": [9.37, 8.61, 0.81], "La13": [2.52, 2.03, 3.3], "La14": [5.25, 9.04, 10.38], "La17": [8.42, 2.17, 0.71], "La18": [0.62, 9.22, 4.31], "La19": [9.54, 4.5, 9.57], "La20": [11.33, 0.4, 10.75], "O21": [4.28, 5.58, 2.28], "O22": [8.66, 4.33, 6.94], "O23": [3.99, 1.88, 8.56], "O24": [2.86, 4.32, 4.26], "O26": [7.71, 2.28, 8.05], "O27": [0.97, 5.01, 12.0], "O28": [10.88, 6.1, 10.44], "O29": [3.31, 9.69, 11.61], "O30": [4.18, 10.76, 8.97], "O31": [0.93, 10.6, 6.58], "O33": [5.66, 11.56, 6.53], "O34": [7.85, -0.29, 8.2], "O35": [0.35, 3.77, 2.59], "O36": [10.64, 2.86, 8.12], "O37": [6.16, 0.95, 9.84], "O38": [7.73, 9.19, 2.4], "O40": [7.57, 6.61, 2.06], "O41": [8.64, 6.57, 8.32], "O44": [6.25, 7.9, 4.01], "O45": [10.38, 7.93, 2.96], "O46": [1.06, 2.52, 9.6], "O47": [5.56, 8.01, 1.24], "O50": [10.16, 10.94, 7.7], "O51": [1.4, 3.9, 7.22], "O52": [1.96, 11.26, 4.02], "O53": [1.8, 2.42, 0.88], "O54": [10.74, 5.97, 1.32], "O55": [1.18, 11.1, 11.89], "O56": [3.31, 11.44, 1.82], "O57": [4.52, 10.94, 4.12], "O58": [7.95, 4.29, 11.08], "O59": [0.58, 1.43, 7.18], "O60": [7.47, 2.66, 5.47], "O61": [6.25, 1.48, 1.65], "O62": [10.61, 5.97, 6.77], "O63": [3.77, 0.74, 10.87], "O65": [0.9, 6.88, 3.44], "O66": [4.95, 3.5, 0.26], "O67": [7.08, 9.14, 6.93], "O68": [8.11, 6.57, 5.66], "O71": [10.76, 2.77, 11.88], "O72": [5.45, 5.02, 4.64], "O73": [0.78, 11.19, 9.2], "O74": [6.85, 3.94, 1.89], "O75": [4.07, 6.9, 10.9], "O77": [10.5, 8.38, 5.83], "O79": [3.52, 8.73, 6.47], "O80": [7.64, 7.95, 10.75], "O82": [3.44, 1.78, 5.4], "O83": [8.78, 1.22, 10.23], "O84": [4.65, 3.08, 2.95], "O85": [7.54, 9.41, 10.84], "O86": [6.03, 4.28, 7.24], "O87": [11.03, 2.75, 4.83], "O90": [1.04, 7.63, 12.03], "Si91": [8.94, 5.95, 6.88], "Si92": [5.6, 2.94, 1.61], "Si93": [0.55, 3.42, 0.95], "Si94": [0.12, 11.36, 7.76], "Si95": [4.59, 0.66, 9.42], "Si96": [6.65, 7.96, 2.44], "Si98": [6.97, 10.76, 6.89], "Si99": [7.28, 3.4, 6.9], "Si100": [7.61, 1.04, 9.15], "Si103": [0.57, 2.84, 8.1], "Si105": [0.06, 6.37, 11.88], "Si107": [3.25, 10.6, 3.22], "Si108": [4.31, 4.66, 3.58], "Si109": [2.77, 11.17, 12.03], "Ag111": [0.36, 0.68, 4.93]}}, {"charge": "+2", "unpaired_electrons": 1, "carriers": "on or beside the defect", "formation_energy_in_r2scan_ev": 0.01, "correction_included_in_hse06_ev": 0.97, "bonds_of_the_added_Ag": "O at 2.08, O at 2.19, O at 2.21, O at 2.43 Å", "atoms_with_most_spin": [{"atom": "O82", "spin": 0.51, "from_the_added_atom_angstrom": 2.1, "bonds": "Ag at 2.08, La at 2.37, La at 2.40 Å"}, {"atom": "Ag111", "spin": 0.33}], "other_minima": [{"uncorrected_energy_over_this_in_hse06_ev": 1.99, "unpaired_electrons": 1, "carriers": "some trapped elsewhere in the film"}], "unpaired_electrons_tried_in_either_method": [1], "starts": {"HSE06": 3, "r²SCAN": 20}, "largest_force_ev_per_angstrom": 0.044, "relaxed_positions_of_atoms_that_moved_over_0.15_angstrom": {"La2": [6.63, 0.66, 4.04], "La4": [6.44, 5.86, 11.85], "La9": [9.53, 1.43, 6.71], "La11": [9.26, 8.56, 0.8], "La13": [2.47, 2.26, 2.47], "La18": [0.52, 9.49, 4.25], "La19": [9.37, 4.3, 9.55], "La20": [11.28, 0.29, 10.68], "O24": [2.8, 4.17, 4.36], "O27": [0.72, 5.02, 11.67], "O28": [10.56, 6.29, 10.41], "O29": [3.36, 9.65, 11.62], "O30": [4.46, 10.77, 9.05], "O31": [0.9, 10.66, 6.4], "O34": [7.84, 0.05, 8.01], "O37": [6.36, 0.87, 10.13], "O46": [1.07, 2.43, 9.48], "O50": [10.18, 10.9, 7.81], "O52": [1.75, 11.7, 3.69], "O55": [1.22, 11.06, 11.78], "O56": [3.31, 11.55, 1.71], "O57": [4.28, 11.11, 4.18], "O59": [0.45, 1.43, 7.12], "O63": [3.8, 0.71, 10.81], "O64": [10.26, -0.68, 0.98], "O66": [4.22, 2.99, 0.77], "O69": [11.1, 1.21, 2.53], "O71": [10.43, 2.9, 11.61], "O72": [5.4, 5.16, 4.61], "O73": [0.98, 11.11, 8.98], "O74": [6.63, 3.94, 1.78], "O82": [3.31, 1.62, 5.87], "O83": [8.96, 1.02, 10.27], "O84": [4.7, 3.02, 3.26], "O85": [7.47, 10.19, 10.31], "O88": [2.61, 9.32, 3.01], "Si93": [0.25, 3.48, 0.62], "Si94": [0.11, 11.32, 7.66], "Si95": [4.85, 0.67, 9.52], "Si107": [3.09, 10.84, 3.18], "Si108": [4.23, 4.62, 3.67], "Si109": [2.81, 11.13, 11.95], "Ag111": [1.37, 1.47, 5.13]}}, {"charge": "+1", "unpaired_electrons": 0, "carriers": "on or beside the defect", "lowest_of_the_charges_tried_at_fermi_levels": "above 1.60 eV and below 4.49 eV", "formation_energy_in_r2scan_ev": 0.14, "correction_included_in_hse06_ev": 0.36, "bonds_of_the_added_Ag": "O at 2.36, O at 2.38, O at 2.38, O at 2.42, O at 2.48, O at 2.52 Å", "other_minima": [{"uncorrected_energy_over_this_in_hse06_ev": 0.12, "unpaired_electrons": 0}], "unpaired_electrons_tried_in_either_method": [0, 2], "starts": {"HSE06": 2, "r²SCAN": 17}, "largest_force_ev_per_angstrom": 0.042, "relaxed_positions_of_atoms_that_moved_over_0.15_angstrom": {"La2": [6.65, 0.72, 4.02], "La3": [3.38, 11.17, 6.62], "La5": [8.9, 8.62, 9.03], "La9": [9.52, 1.46, 6.81], "La11": [9.23, 8.49, 0.8], "La13": [2.5, 1.99, 3.39], "La15": [0.78, 5.08, 5.23], "La16": [0.98, 9.01, 10.2], "La17": [8.43, 2.09, 0.73], "La18": [0.61, 9.2, 4.26], "La19": [9.37, 4.38, 9.49], "La20": [11.3, 0.28, 10.74], "O21": [4.16, 5.54, 2.27], "O23": [4.17, 1.86, 8.61], "O24": [2.87, 4.28, 4.33], "O25": [10.34, 10.36, 3.81], "O27": [0.91, 4.88, 11.94], "O28": [10.8, 6.0, 10.4], "O29": [3.31, 9.61, 11.56], "O30": [4.34, 10.74, 8.99], "O31": [0.88, 10.58, 6.6], "O35": [0.36, 3.71, 2.58], "O37": [6.25, 0.87, 10.04], "O41": [8.57, 6.3, 8.15], "O43": [10.4, 9.35, 10.68], "O45": [10.38, 7.87, 2.89], "O46": [1.1, 2.47, 9.6], "O49": [8.63, 0.4, 2.76], "O50": [10.13, 10.88, 7.89], "O51": [1.52, 3.82, 7.21], "O52": [1.86, 11.24, 3.93], "O53": [1.87, 2.37, 0.92], "O54": [10.74, 5.88, 1.3], "O55": [1.18, 10.99, 11.88], "O56": [3.33, 11.36, 1.77], "O57": [4.42, 11.0, 4.11], "O58": [7.98, 4.18, 11.19], "O59": [0.5, 1.39, 7.26], "O63": [3.75, 0.68, 10.85], "O64": [10.27, -0.7, 1.0], "O65": [0.91, 6.83, 3.4], "O66": [4.97, 3.43, 0.27], "O69": [11.14, 1.12, 2.75], "O71": [10.79, 2.58, 11.92], "O72": [5.47, 5.06, 4.56], "O73": [0.84, 11.1, 9.2], "O74": [6.85, 3.92, 1.93], "O79": [3.55, 8.71, 6.54], "O82": [3.42, 1.73, 5.48], "O83": [8.9, 1.05, 10.31], "O84": [4.61, 3.06, 2.96], "O85": [7.41, 10.22, 10.35], "O87": [11.1, 2.7, 4.84], "O90": [1.04, 7.48, 11.97], "Si92": [5.61, 2.91, 1.63], "Si93": [0.56, 3.31, 0.96], "Si94": [0.08, 11.31, 7.81], "Si95": [4.72, 0.62, 9.48], "Si97": [10.1, -0.16, 2.51], "Si100": [7.69, 0.19, 9.67], "Si103": [0.63, 2.82, 8.11], "Si105": [0.0, 6.25, 11.82], "Si106": [11.01, 6.38, 2.84], "Si107": [3.19, 10.58, 3.2], "Si108": [4.29, 4.64, 3.57], "Si109": [2.77, 11.08, 11.99], "Si110": [10.75, 2.65, 3.26], "Ag111": [0.22, 0.65, 5.01]}}, {"charge": "0", "unpaired_electrons": 1, "carriers": "on or beside the defect", "formation_energy_in_r2scan_ev": 3.9, "bonds_of_the_added_Ag": "O at 2.39, O at 2.50, O at 2.52, O at 2.54, La at 2.91 Å", "atoms_with_most_spin": [{"atom": "Ag111", "spin": 0.4}, {"atom": "La13", "spin": 0.2, "from_the_added_atom_angstrom": 2.9, "bonds": "O at 2.35, O at 2.38, O at 2.41, O at 2.62, O at 2.67, O at 2.69, Ag at 2.91 Å"}], "unpaired_electrons_tried_in_either_method": [1], "starts": {"HSE06": 1, "r²SCAN": 19}, "largest_force_ev_per_angstrom": 0.022, "relaxed_positions_of_atoms_that_moved_over_0.15_angstrom": {"La3": [3.29, 11.24, 6.78], "La4": [6.48, 5.77, 11.79], "La5": [8.9, 8.59, 9.0], "La9": [9.45, 1.48, 6.73], "La11": [9.28, 8.44, 0.79], "La13": [2.71, 1.76, 3.37], "La15": [0.69, 4.96, 5.14], "La16": [0.96, 9.02, 10.17], "La18": [0.69, 9.34, 4.32], "La19": [9.49, 4.29, 9.56], "La20": [11.26, 0.28, 10.74], "O21": [4.09, 5.57, 2.39], "O22": [8.62, 4.41, 6.18], "O23": [4.11, 1.83, 8.65], "O24": [2.84, 4.17, 4.38], "O26": [8.03, 2.87, 8.1], "O27": [0.91, 4.95, 12.03], "O28": [10.81, 6.03, 10.43], "O29": [3.33, 9.65, 11.63], "O30": [4.33, 10.75, 9.09], "O31": [0.83, 10.54, 6.6], "O33": [5.52, 11.11, 6.31], "O34": [7.68, 0.11, 7.95], "O35": [0.19, 3.78, 2.6], "O37": [6.25, 0.91, 10.08], "O38": [7.72, 9.16, 2.39], "O40": [7.6, 6.63, 2.04], "O44": [6.29, 7.78, 4.03], "O45": [10.42, 7.98, 2.92], "O46": [1.04, 2.47, 9.56], "O49": [8.51, 0.35, 2.74], "O50": [10.03, 10.81, 7.81], "O51": [1.55, 3.72, 7.13], "O52": [2.52, 11.04, 4.33], "O53": [1.77, 2.39, 0.95], "O55": [1.16, 11.01, 11.84], "O56": [3.15, 11.36, 1.88], "O57": [5.03, 10.52, 3.52], "O59": [0.4, 1.35, 7.25], "O60": [7.18, 2.47, 5.64], "O61": [6.2, 1.54, 1.63], "O63": [3.76, 0.71, 10.95], "O64": [10.2, -0.73, 0.98], "O65": [0.88, 6.81, 3.47], "O66": [4.88, 3.51, 0.25], "O69": [10.91, 1.22, 2.55], "O71": [10.74, 2.72, 11.81], "O73": [0.75, 11.1, 9.17], "O74": [6.79, 4.03, 1.87], "O79": [3.53, 8.75, 6.57], "O82": [3.84, 1.68, 5.43], "O83": [8.9, 1.04, 10.22], "O84": [4.63, 3.1, 2.94], "O85": [7.38, 10.24, 10.25], "O87": [10.75, 2.74, 4.82], "O88": [2.77, 8.96, 2.98], "O90": [1.02, 7.55, 11.97], "Si92": [5.57, 3.0, 1.59], "Si93": [0.49, 3.36, 0.99], "Si94": [-0.02, 11.26, 7.77], "Si95": [4.71, 0.65, 9.57], "Si97": [10.01, -0.16, 2.48], "Si98": [6.94, 10.69, 6.87], "Si100": [7.66, 0.22, 9.6], "Si105": [0.0, 6.31, 11.86], "Si107": [3.5, 10.37, 3.19], "Si108": [4.23, 4.61, 3.64], "Si109": [2.74, 11.1, 12.05], "Si110": [10.57, 2.68, 3.21], "Ag111": [0.4, 0.87, 4.91]}}, {"charge": "−1", "unpaired_electrons": 0, "carriers": "on or beside the defect", "lowest_of_the_charges_tried_at_fermi_levels": "above 4.49 eV", "formation_energy_in_r2scan_ev": 7.48, "correction_included_in_hse06_ev": -0.15, "bonds_of_the_added_Ag": "O at 2.26, La at 2.77, La at 3.17, La at 3.40 Å", "unpaired_electrons_tried_in_either_method": [0], "starts": {"HSE06": 2, "r²SCAN": 22}, "largest_force_ev_per_angstrom": 0.028, "relaxed_positions_of_atoms_that_moved_over_0.15_angstrom": {"La3": [3.3, 11.28, 6.63], "La5": [8.9, 8.68, 9.02], "La6": [3.85, 3.53, 6.69], "La8": [8.03, 4.83, 3.73], "La9": [9.45, 1.5, 6.73], "La11": [9.27, 8.45, 0.85], "La13": [2.73, 1.88, 3.24], "La15": [0.78, 4.94, 5.12], "La16": [0.98, 9.03, 10.18], "La17": [8.42, 2.08, 0.72], "La18": [0.6, 9.47, 4.39], "La19": [9.22, 4.47, 9.42], "La20": [11.23, 0.28, 10.79], "O21": [4.25, 5.58, 2.26], "O22": [8.59, 4.47, 6.3], "O23": [4.03, 1.75, 8.55], "O24": [3.01, 4.29, 4.33], "O26": [7.89, 2.8, 8.04], "O27": [0.85, 4.89, 12.01], "O28": [10.73, 5.94, 10.41], "O29": [3.28, 9.62, 11.62], "O30": [4.27, 10.68, 9.06], "O31": [0.79, 10.67, 6.59], "O33": [5.54, 11.1, 6.39], "O34": [7.73, 0.07, 7.99], "O35": [0.32, 3.69, 2.66], "O36": [10.63, 3.1, 8.17], "O37": [6.17, 0.9, 10.0], "O38": [7.7, 9.16, 2.42], "O41": [8.5, 6.43, 8.1], "O43": [10.38, 9.35, 10.7], "O45": [10.55, 7.96, 2.89], "O46": [0.97, 2.48, 9.76], "O50": [10.0, 10.73, 7.83], "O51": [1.48, 3.82, 7.43], "O52": [2.35, 11.15, 4.24], "O53": [1.88, 2.41, 0.95], "O55": [1.13, 11.0, 11.86], "O56": [3.19, 11.36, 1.83], "O57": [4.88, 10.58, 3.67], "O59": [0.2, 1.4, 7.51], "O61": [6.21, 1.47, 1.6], "O63": [3.71, 0.68, 10.88], "O64": [10.23, -0.69, 1.06], "O65": [1.02, 6.7, 3.32], "O66": [4.93, 3.48, 0.23], "O70": [9.32, 3.15, 2.62], "O71": [10.79, 2.52, 11.98], "O72": [5.59, 5.1, 4.53], "O73": [0.71, 11.08, 9.2], "O74": [6.89, 3.93, 1.86], "O79": [3.48, 8.76, 6.53], "O82": [4.28, 1.65, 5.24], "O83": [8.83, 1.03, 10.28], "O84": [4.73, 3.14, 2.92], "O85": [7.33, 10.24, 10.29], "O86": [6.01, 4.48, 7.08], "O87": [10.62, 2.82, 4.88], "O88": [2.68, 9.01, 2.99], "O90": [1.0, 7.46, 11.9], "Si91": [8.98, 6.0, 6.63], "Si92": [5.63, 2.95, 1.56], "Si93": [0.54, 3.29, 1.03], "Si94": [-0.07, 11.28, 7.81], "Si95": [4.64, 0.58, 9.49], "Si98": [6.97, 10.69, 6.89], "Si100": [7.62, 0.22, 9.63], "Si103": [0.49, 2.87, 8.28], "Si105": [-0.06, 6.24, 11.82], "Si106": [11.1, 6.44, 2.84], "Si107": [3.4, 10.42, 3.19], "Si108": [4.39, 4.67, 3.56], "Si109": [2.72, 11.09, 12.02], "Si110": [10.67, 2.61, 3.28], "Ag111": [1.12, 1.82, 5.49]}}]}